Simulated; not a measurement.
{"formula": "EuUO3", "space_group": "Pnma", "property": "relaxed structure and formation energy", "method": {"name": "r²SCAN+U (U = 1 eV on uranium)", "program": "dft", "known_error": "On oxides and halides of Ce and uranium in our tests, it missed measured formation enthalpies by 0.04 eV per atom on average."}, "notes": ["A learned potential took the relaxation's first steps, and DFT finished it. No distortion of lower symmetry was looked for, except any that an order of spins or orbitals brings, so the crystal may be unstable against one.", "The values with spin–orbit coupling rest on a further run, with no atom moved and the spins started along c. All the others leave it out.", "The hull is built from a list of measured and predicted phases of these elements, in the same method. Most of those were relaxed by a learned potential and then loosely by DFT, which in a few left the potential's cell as it was.", "The energies of the metals with a U, and of O₂, F₂ and Cl₂, each have a shift that is fitted to measured formation enthalpies.", "A label such as O1 counts that element's sites, in the structure's order.", "Our list of phases has no other structure of this formula, so none was compared.", "The relaxed crystal is itself among the listed phases, one from the Materials Project.", "r²SCAN can make the volume of a compound of divalent Eu 5% too small.", "The moments on uranium are the spins alone, without the orbital moment, which opposes the spin and is usually as large or larger. The real moments on uranium, and their order, may be quite different, or they may vanish.", "Uranium has no stable isotope, so this crystal is radioactive.", "Its two gaps alone don't show whether spin–orbit coupling has inverted the bands.", "The formation energy isn't corrected for spin–orbit coupling.", "With spin–orbit coupling a gap in r²SCAN+U is usually too narrow, unless the bands are inverted, so it needn't be nearer the real one than the gap without.", "r²SCAN+U can choose the wrong magnetic order, or give one to a crystal that really has none."], "caution": "Some of these results are doubtful; see the notes after them.", "structure": {"cell": {"a": 6.151, "b": 8.576, "c": 6.013}, "sites": [["Eu", "4c", 0.0494, 0.25, 0.4853], ["U", "4a", 0, 0, 0], ["O", "4c", 0.4473, 0.25, 0.6246], ["O", "8d", 0.1975, 0.5643, 0.6973]], "relaxed_in": "r²SCAN+U (U = 1 eV on uranium)", "before_relaxation": {"source": "a calculated one from the Materials Project", "space_group": "Pnma", "cell": {"a": 6.174, "b": 8.549, "c": 5.944}, "sites": [["Eu", "4c", 0.0487, 0.25, 0.4889], ["U", "4a", 0, 0, 0], ["O", "4c", 0.4526, 0.25, 0.6129], ["O", "8d", 0.1942, 0.5598, 0.696]]}}, "values": {"formation_energy_eV_per_atom": -3.43, "energy_above_hull_meV_per_atom": 29, "band_gap_eV": 0.42, "gap_is_direct": true, "least_direct_gap_eV": 0.42, "density_g_per_cm3": 9.17, "volume_Å3_per_atom": 15.86, "magnetic_order": "ferromagnetic", "kind_of_order_is_decided_in_this_method": true, "net_moment_μB_per_formula_unit": 9.0, "band_gap_with_spin_orbit_eV": 0.15, "dimensions_of_bonding": 3, "is_polar": false, "nearest_neighbours_Å": {"U–O": 2.26, "Eu–O": 2.43}, "neighbours": {"Eu": "8 O at 2.43 to 3.12 Å [2 more O at 3.72 to 3.80 Å]", "U": "6 O (2 at 2.26, 2 at 2.27 and 2 at 2.29 Å) [UO₆ octahedron, angles 87 to 93°]", "O1": "2 U at 2.29 Å and 2 Eu at 2.43 and 2.59 Å", "O2": "2 U at 2.26 and 2.27 Å and 3 Eu (1 at 2.46, 1 at 2.82 and 1 at 3.12 Å)"}, "shortest_distances_of_other_pairs_Å": {"Eu–U": 3.5}, "lowest_mixture_of_other_formulas": [{"formula": "UO2", "space_group": "Cmce", "share_of_atoms": 0.6, "formation_energy_eV_per_atom": -3.696, "structure_is_from": "our own calculations"}, {"formula": "EuO", "space_group": "Fm-3m", "share_of_atoms": 0.4, "formation_energy_eV_per_atom": -3.104, "structure_is_from": "the Materials Project"}], "energy_above_that_mixture_meV_per_atom": 29}, "notes_on_the_results": {"notes": ["Through its 8 O, Eu shares faces with 2 U, edges with 4 Eu and 4 U, and corners with 6 Eu and 2 U. Through its 6 O, U shares faces with 2 Eu, edges with 4 Eu, and corners with 2 Eu and 6 U (U–O–U 138 to 143°).", "The formation energy is relative to distorted bcc Eu (antiferromagnetic in r²SCAN), uranium's fitted energy and O₂'s fitted energy.", "Occupations of the f shells' natural orbitals, out of 1 for each spin, with U = 1 eV on uranium: U, majority 0.99, 0.98, 0.17, 0.15, 0.09, 0.05 × 2 and minority 0.10, 0.09 × 2, 0.04 × 2, 0.03, 0.00. These 5f orbitals are found without spin–orbit coupling, which would mix them, so the real states are combinations of them.", "The electrons with a U may settle in several states, and this is the lowest that a search found in this cell.", "The band gap is direct, at Γ. Both edges of the gap belong to the majority spin. r²SCAN puts europium's filled 4f states too high, so the real gap may be much wider than r²SCAN's."]}, "run_times": {"relaxation_and_ground_state": ["r²SCAN+U single point, 5 runs (20 atoms, spin-polarised): from 75 s (3×3×3 k-mesh, light settings) to 11 min (36 k-points) on 4 vCPUs, summing to 16 min.", "r²SCAN+U single point, 17 runs (spin-polarised): from 48 s (20 atoms, 108 k-points) to 9.5 min (40 atoms, 36 k-points, light settings) on 16 vCPUs, summing to 45 min.", "r²SCAN+U search for the lowest filling of the orbitals, 2 runs (20 atoms, 8 k-points, spin-polarised, light settings): 67 s each on 4 vCPUs.", "r²SCAN+U relaxation (20 atoms, 72 k-points, spin-polarised, 7 steps): 5.8 min on 16 vCPUs (Intel Xeon).", "r²SCAN+U single point with band energies, 3 runs (20 atoms, spin-polarised): from 60 s (36 k-points, bands at 18 k-points) to 2.9 min (144 k-points, bands at 103 k-points) on 16 vCPUs (Intel Xeon), summing to 6.2 min.", "r²SCAN+U+SOC single point with band energies, 2 runs (20 atoms, 36 k-points): 10 min (bands at 18 k-points) and 25 min (with a search for the band edges over many further k-points) on 16 vCPUs (Intel Xeon).", "Together these used 26 vCPU-hours."]}}